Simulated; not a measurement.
{"formula": "Sr2CaWO6", "space_group": "Pmmn", "property": "electronic permittivity and Born charges", "method": {"name": "HSE06 perturbation theory, with the ions held, on the structure from r²SCAN", "program": "dft", "known_error": "In our tests of HSE06 on 19 crystals without moments, the electronic permittivity was typically 2% from the measured one, and at worst 35% too low."}, "notes": ["The indices and the reflectance, at normal incidence, hold well below the gap and above the vibrations, and the polarisability is by Clausius and Mossotti's relation. A single permittivity is a mean over directions, and the single index and the reflectance follow from the mean electronic permittivity. The principal indices are listed lowest first, and the birefringence is their spread.", "Tensors have x along a and y in the plane of a and b, and a Born tensor is that of the atom at its site's listed position, with a row for each direction of the field. An element's sites are numbered in the structure's order.", "The values leave out spin–orbit coupling.", "The remaining notes are on the crystal's structure and ground state.", "A real form can lie above another if it is made at high pressure or temperature. DFT can also misrank two forms, as r²SCAN puts rutile above anatase, and hcp Co above bcc.", "In a wide-gap oxide of Ti, V, Nb, Ta, Mo or W, the gap in r²SCAN is typically 0 to 15% below the measured edge of absorption, by our tests."], "caution": "Some of these results are doubtful; see the notes after them.", "structure": {"origin_choice": 2, "cell": {"a": 5.78, "b": 8.243, "c": 5.98}, "sites": [["Sr", "4e", 0.25, 0.0115, 0.2105], ["Ca", "2a", 0.25, 0.25, 0.731], ["W", "2b", 0.25, 0.75, 0.7589], ["O", "4e", 0.25, 0.5186, 0.7777], ["O", "4f", 0.5089, 0.25, 0.4519], ["O", "4f", 0.5191, 0.25, 0.0019]], "relaxed_in": "r²SCAN", "starting_structure": "a calculated one from the Materials Project"}, "values": {"electronic_permittivity": 3.74, "refractive_index": 1.93, "principal_refractive_indices": [1.915, 1.937, 1.951], "birefringence": 0.036, "reflectance_below_the_gap": 0.101, "electronic_polarisability_Å3_per_formula_unit": 16.2, "electronic_permittivity_tensor": [[3.81, 0, 0], [0, 3.75, 0], [0, 0, 3.67]], "born_charges_e": [{"site": "Sr", "mean": 2.53, "tensor": [[2.63, 0, 0], [0, 2.56, 0.26], [0, 0.11, 2.4]]}, {"site": "Ca", "mean": 3.01, "tensor": [[2.88, 0, 0], [0, 2.99, 0], [0, 0, 3.16]]}, {"site": "W", "mean": 6.96, "tensor": [[7.29, 0, 0], [0, 7.01, 0], [0, 0, 6.57]]}, {"site": "O1", "mean": -2.52, "tensor": [[-1.74, 0, 0], [0, -4.13, 0.19], [0, 0.07, -1.67]]}, {"site": "O2", "mean": -2.48, "tensor": [[-3.05, 0, 1.27], [0, -1.53, 0], [1.32, 0, -2.86]]}, {"site": "O3", "mean": -2.52, "tensor": [[-2.92, 0, -1.14], [0, -1.9, 0], [-1.05, 0, -2.73]]}]}, "ground_state": {"method": "r²SCAN", "program": "dft", "energy_above_hull_meV_per_atom": 65, "magnetic_order": "none"}, "notes_on_the_results": {"notes": ["Those differ slightly, which adds to the error of any difference between the runs, and can by itself fail a check.", "The field's k-mesh was a little too coarse. So HSE06's response is corrected by two thirds of the change that r²SCAN shows from that mesh to a converged one, since HSE06's electronic permittivity changed by about that share in our tests. Uncorrected, the mean electronic permittivity is 3.68.", "The structure's stability wasn't tested in HSE06. In r²SCAN a vibration at Γ is imaginary, at 168i cm⁻¹.", "The remaining notes are on the crystal's structure and ground state.", "The crystal's relaxation began in space group Pmm2 with 20 atoms in the primitive cell, and ended within 0.03 Å of the higher symmetry of space group Pmmn.", "The crystal lies 65 meV per atom above another structure of this formula, a measured one (COD 2104688) in space group P2_1/c."]}, "run_times": {"this_property": ["HSE06 single point (20 atoms, 8 k-points): 18 s on 16 vCPUs (Intel Xeon).", "HSE06 DFPT permittivity and Born charges with their ground state (20 atoms, 8 k-points): 6.0 min on 16 vCPUs (AMD EPYC).", "r²SCAN DFPT permittivity and Born charges with their ground state (20 atoms, 8 k-points): 2.6 min on 4 vCPUs (Intel Xeon).", "r²SCAN DFPT permittivity and Born charges with their ground state (20 atoms, 36 k-points, further k-points of its own for the field's response): 18 s on 16 vCPUs (AMD EPYC).", "Together these used 1.9 vCPU-hours."]}}